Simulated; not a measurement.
{"formula": "CaCuF4", "space_group": "Cmc2_1", "property": "effective masses", "method": {"name": "r²SCAN without spin–orbit coupling or phonons, as the bare bands' conductivity masses, averaged over each edge's carriers at 300 K", "program": "The DFT code and BoltzTraP2 26.3.1"}, "notes": ["A carrier's mass is the harmonic mean over directions.", "The distance to the next band is the least at one k-point, among the states within 0.1 eV of the edge.", "The moments are held in their order, which a real crystal may have lost at 300 K. Another order, even of nearly the same energy, can halve or double a heavy mass.", "Values are capped at 50 mₑ. A heavier mass is only rough, and the interpolation's noise can make it far too light.", "The remaining notes are on the crystal's structure and ground state.", "r²SCAN can choose the wrong magnetic order, or give one to a crystal that really has none."], "caution": "Some of these results are doubtful; see the notes after them.", "structure": {"cell": {"a": 3.777, "b": 15.138, "c": 5.396}, "sites": [["Ca", "4a", 0, 0.1691, 0], ["Cu", "4a", 0, 0.4143, 0.0553], ["F", "4a", 0, 0.1004, 0.5858], ["F", "4a", 0, 0.2811, 0.2862], ["F", "4a", 0, 0.3485, 0.7578], ["F", "4a", 0, 0.4566, 0.3843]], "relaxed_in": "r²SCAN", "starting_structure": "a calculated one from the Open Quantum Materials Database"}, "values": {"electron_mass_mₑ": 19, "electron_masses_by_direction_mₑ": {"along a": 7.8, "along c": 34, "along b": "over 50"}, "electron_density_of_states_mass_mₑ": 17, "effective_density_of_conduction_states_at_300_K_per_cm3": 1.8e+21, "distance_to_the_next_conduction_band_of_its_spin_eV": 0.0, "hole_mass_mₑ": 38, "hole_masses_by_direction_mₑ": {"along c": 16, "along a": "over 50", "along b": "over 50"}, "hole_density_of_states_mass_mₑ": 18, "effective_density_of_valence_states_at_300_K_per_cm3": 1.8e+21, "distance_to_the_next_valence_band_of_its_spin_eV": 0.0}, "ground_state": {"method": "r²SCAN", "program": "dft", "energy_above_hull_meV_per_atom": 92, "magnetic_order": "antiferromagnetic"}, "notes_on_the_results": {"notes": ["Electrons: 7.79 mₑ along a, 33.7 along c and 9300 along b, with a harmonic mean of 19.0. Their density-of-states mass, with all bands and valleys, is 17.2 mₑ. At the edge's own wavevector, the next band of its spin lies 0.13 eV higher. Among the states within 0.1 eV of the edge, that vertical distance falls to zero.", "Holes: 15.9 mₑ along c, 83 along a and 280 along b, with a harmonic mean of 38.3. Their density-of-states mass, with all bands and valleys, is 17.5 mₑ. At the edge's own wavevector, the next band of its spin lies 0.11 eV lower. Among the states within 0.1 eV of the edge, that vertical distance falls to zero.", "The gap of these bands, 1.44 eV, is well under HSE06's, 4.80, but HSE06 can overstate the gaps of such compounds, so either may be the nearer.", "The magnetic cell is twice as large as the crystal's primitive cell. That folds the bands, so the next band can be the same one, brought from another wavevector.", "The remaining notes are on the crystal's structure and ground state.", "The crystal lies 92 meV per atom above another structure of this formula, a measured one (COD 1534090) in space group I4/mcm.", "Without a U, the gap in r²SCAN of a compound with moments on an open d shell can be several times too narrow."], "on_the_method": {"known_error": "We have no test on magnets or on bands as narrow as its electrons' and holes', whose masses depend strongly on the functional, and whose real carriers often hop as small polarons."}}, "run_times": {"this_property": ["r²SCAN single point with band energies, 5 runs (24 atoms, 120 k-points, spin-polarised): from 29 s (bands at 1 k-point) to 3.1 min (bands at 320 k-points) on 16 vCPUs, summing to 8.4 min.", "BoltzTraP2, band interpolation and Boltzmann transport (24 atoms, 8 bands, 167 irreducible k-points): 4 s on 4 vCPUs (AMD EPYC).", "Together these used 2.2 vCPU-hours."]}}